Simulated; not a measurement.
{"step": "a step that breaks Ge89–H243, Ge90–H244 and Al120–O207 and forms Ge89–H244, Ge90–H243, Ge94–O131, O101–Al209, Al160–O234 and Al237–H243, which the search gave in place of the O vacancy + H₂ → 2 H on its cations", "site": "a vacancy of O", "place": "0.4 Å into the amorphous Al₂O₃ from interface 1, the upper (001) face of Ge under Al₂O₃", "stack": "Al₂O₃ on Ge(001)", "model": "The clean cell has 242 atoms and is 11.4 × 11.4 Å in the plane. It repeats 17 Å of Ge and 13 Å of amorphous Al₂O₃, with no vacuum. The cell is a periodic stack of 17 Å of Ge(001), at its own r²SCAN lattice in the plane, and 13 Å of amorphous Al₂O₃, of about 3.1 g/cm³. The channel's two faces have 25 Ge–O and 4 Ge–H bonds, and 2 Ge–Ge between their own atoms. The film has just enough oxygen to close every shell. The learned potentials NEP89 and PET-MAD melted the film and cooled it over about 140 ps, with restraints that kept the faces' chosen bonds, the layers and a small dipole, and kept it from crystallising. It was chosen from several such quenches for a clean gap and a weak field in the channel, in r²SCAN. r²SCAN made and undid 12 defects in it, to let it settle, and relaxed its atoms and its period. A real interface has many local structures, and this is only one model. ", "method": "Plane-wave PAW DFT in our DFT code, with waves that fade out about a cutoff of 510 eV and end at 561, the one k-point (¼, ¼, ¼) and 0.01 eV of Gaussian smearing. A model of springs sketched routes for this step, with its possible partners and the sides from which they meet. PET-MAD and another learned potential followed those, and proposed 5 routes. The meta-GGA r²SCAN took a single point at each one's top, and relaxed the ends of each, with all atoms free in a fixed lattice. It ran a climbing-image nudged elastic band of five inner images on 2 of them, and the one with about the lowest top is given, with a preference for the named bonds and for low ends. The screened hybrid HSE06 then relaxed that route's ends and band again. The values in the double range-separated hybrid HISS are single points on HSE06's structures. The values in r²SCAN+rVV10 and the GGA RPBE are single points on r²SCAN's structures. The periodic images of each stage's fitted dipole are removed by this study's own model of layered dielectrics. Every functional's start, top and end were solved with a search for lower electronic states. This is one step at one site of one model, and another mechanism can be lower. The energies have no vibrations, tunnelling or temperature.", "known_errors": "Against 10 measured activation energies of H₂'s reaction with dangling bonds and of the H's loss, with zero-point terms, HSE06 was 0.35 eV off on average (16% of their size). That missed our marks, but beat predicting no change between like cases. The others' mean misses were: HISS 0.36 eV (17%), r²SCAN 0.39 eV (18%). At the Si and Ge of a channel, its barriers counted from H₂ in the gas were on average 0.33 eV too low (21%), and its energies to free an H atom 0.48 eV too high (18%). Some of the measured barriers count from H₂ dissolved in the oxide, which could move that first error by 0.1 eV (6%) either way. Those are all in Si, SiGe, SiC or SiO₂, and no other material's, passivant's or step's energy was checked. In 162 cases drawn at random, a wider search from another seed found a top over 0.1 eV lower in r²SCAN for 11, by up to 1.05 eV (65% of its barrier). In 124 cases, VASP's r²SCAN barrier on the same structures differed by 0.01 eV on average (0.9%). A site alone was relaxed once from the clean stack's structure, with no search for lower forms. ", "notes": ["The path was begun for the named step, so a more direct one between these ends can be much lower.", "In HSE06 and r²SCAN the step between the relaxed ends differs from its name, as Ge89–H243 also breaks, Ge90–H244 also breaks, H243–H244 is parted at both ends and Ge94–O131 also forms."], "conventions": "The reaction energy is the end's less the start's. Each is this route's own local minimum, with the reactants or the products side by side, and their lowest form can lie well under it. Atoms keep their numbers in the clean stack, but for added ones and the site's own H, which follow those, and z runs across the layers. Each near atom is given in one periodic image, so a bond may cross the cell's edge. An IAO charge is an atom's charge in our DFT code's intrinsic atomic orbitals.", "bonds_in_HSE06": {"broken": ["Ge89–H243", "Ge90–H244", "Al120–O207"], "formed": ["Ge89–H244", "Ge90–H243", "Ge94–O131", "O101–Al209", "Al160–O234", "Al237–H243"]}, "barrier_eV": {"HSE06": 1.33, "HISS": 1.6, "r²SCAN": 1.18, "r²SCAN+rVV10": 1.13, "RPBE": 0.75}, "reverse_barrier_eV": {"HSE06": 0.77, "HISS": 0.84, "r²SCAN": 0.74, "r²SCAN+rVV10": 0.72, "RPBE": 0.6}, "reaction_energy_eV": {"HSE06": 0.56, "HISS": 0.75, "r²SCAN": 0.44, "r²SCAN+rVV10": 0.41, "RPBE": 0.15}, "eV over the neutral site alone and H₂ in the gas": {"start": {"HSE06": 0.53, "HISS": 0.36, "r²SCAN": 0.51, "r²SCAN+rVV10": 0.42, "RPBE": 1.16}, "top": {"HSE06": 1.86, "HISS": 1.95, "r²SCAN": 1.68, "r²SCAN+rVV10": 1.55, "RPBE": 1.91}, "end": {"HSE06": 1.09, "HISS": 1.11, "r²SCAN": 0.95, "r²SCAN+rVV10": 0.83, "RPBE": 1.31}}, "agreement_of_the_functionals": {"spread_of_the_barrier": "0.85 eV, or 64% of HSE06's barrier", "all_give_the_reaction_energy_one_sign": true}, "paths": {"HSE06": {"distance_along_it_angstrom": [0.0, 0.8, 1.79, 2.54, 3.38, 4.41, 5.37], "uncorrected_energy_eV": [0.0, 0.11, 0.58, 1.06, 1.32, 0.71, 0.56], "lengths_angstrom": {"Ge89–H243": [1.52, 1.53, 1.58, 1.84, 2.63, 2.82, 2.95], "Ge89–H244": [2.43, 2.4, 2.33, 2.22, 2.24, 1.59, 1.55], "Ge90–H243": [2.59, 2.65, 2.81, 2.78, 2.36, 1.7, 1.65], "Ge90–H244": [1.57, 1.56, 1.54, 1.56, 1.63, 2.24, 2.48], "Ge94–O131": [2.77, 2.63, 2.2, 1.98, 1.91, 1.96, 1.99], "O101–Al209": [3.64, 3.34, 2.72, 2.19, 1.95, 1.88, 1.9], "Al120–O207": [2.06, 2.31, 2.62, 2.74, 2.74, 2.7, 2.67], "Al160–O234": [2.5, 2.16, 2.06, 2.04, 2.04, 2.05, 2.07], "Al237–H243": [2.73, 2.58, 2.32, 1.9, 1.59, 1.74, 1.82], "H243–H244": [2.07, 2.04, 1.98, 1.96, 1.93, 1.84, 1.78]}}, "r²SCAN": {"distance_along_it_angstrom": [0.0, 0.87, 1.75, 2.64, 3.48, 4.52, 5.42], "uncorrected_energy_eV": [0.0, 0.1, 0.46, 0.97, 1.17, 0.58, 0.43], "lengths_angstrom": {"Ge89–H243": [1.52, 1.53, 1.58, 1.95, 2.7, 2.85, 2.96], "Ge89–H244": [2.43, 2.4, 2.31, 2.15, 2.01, 1.59, 1.55], "Ge90–H243": [2.65, 2.69, 2.81, 2.81, 2.5, 1.7, 1.65], "Ge90–H244": [1.56, 1.55, 1.54, 1.57, 1.69, 2.22, 2.49], "Ge94–O131": [2.78, 2.63, 2.24, 1.97, 1.93, 1.97, 1.99], "O101–Al209": [3.6, 3.29, 2.76, 2.15, 1.97, 1.88, 1.89], "Al120–O207": [2.08, 2.36, 2.62, 2.76, 2.76, 2.72, 2.69], "Al160–O234": [2.6, 2.16, 2.08, 2.06, 2.05, 2.06, 2.07], "Al237–H243": [2.71, 2.57, 2.33, 1.82, 1.59, 1.75, 1.81], "H243–H244": [2.09, 2.04, 2.0, 1.99, 1.99, 1.85, 1.79]}}}, "hydrogen's_vibrations_in_r²SCAN": {"moving_atoms_with_all_others_held": ["H243", "H244"], "harmonic_modes_per_cm": {"start": [443, 691, 739, 933, 1918, 2119], "top": [430, 627, 766, 900, 1039, 1904], "end": [544, 586, 741, 1191, 1626, 2000], "H₂ in the gas": [4437]}, "note": "The top's unstable mode needs atoms that are held here, so it isn't among these, and the top's zero-point term keeps a mode too many.", "zero_point_energy_to_add_eV": {"barrier": {"H": -0.073, "D": -0.052}, "top_over_H₂_in_the_gas": {"H": 0.08, "D": 0.05}, "reverse_barrier": {"H": -0.063, "D": -0.045}, "reaction_energy": {"H": -0.01, "D": -0.007}}}, "rates": {"about": "Estimates as (kT/h) exp(−barrier/kT), with any zero-point term above, and with no entropy or tunnelling. They are for atoms that already lie as at that end, so the supply of a reactant isn't in them. A barrier under 0.15 eV has none, nor has a path with no top between its ends, or an end that is held or that lies over a dip. The isotope ratio is from the harmonic partition functions of the modes above. An error of 0.1 eV is a factor of 18 at 125 °C, and of 6 at 400 °C.", "forward at 125 °C": {"log10_per_second": {"HSE06": -3.0, "HISS": -6.4, "r²SCAN": -1.1, "r²SCAN+rVV10": -0.5, "RPBE": 4.3}, "spread_in_decades": 10.7, "rate_over_that_with_D_for_every_moving_H": 1.8}, "forward at 400 °C": {"log10_per_second": {"HSE06": 3.7, "HISS": 1.7, "r²SCAN": 4.9, "r²SCAN+rVV10": 5.2, "RPBE": 8.1}, "spread_in_decades": 6.4, "rate_over_that_with_D_for_every_moving_H": 1.3}, "reverse at 125 °C": {"log10_per_second": {"HSE06": 4.0, "HISS": 3.1, "r²SCAN": 4.3, "r²SCAN+rVV10": 4.6, "RPBE": 6.1}, "spread_in_decades": 3.0, "rate_over_that_with_D_for_every_moving_H": 1.6}, "reverse at 400 °C": {"log10_per_second": {"HSE06": 7.9, "HISS": 7.3, "r²SCAN": 8.1, "r²SCAN+rVV10": 8.2, "RPBE": 9.1}, "spread_in_decades": 1.8, "rate_over_that_with_D_for_every_moving_H": 1.2}}, "electrons_in_HSE06": {"gap of Ge, eV": 0.67, "start": {"iao_charges": {"H243": -0.07, "H244": -0.14, "Ge90": 0.61, "Al237": 1.36, "Ge89": 0.64}}, "top": {"iao_charges": {"H243": -0.28, "H244": -0.13, "Ge90": 0.63, "Al237": 1.13, "Ge89": 0.78}, "localised orbitals over the valence edge of Ge": [{"eV": 0.84, "spin": "both", "filling": 0.0, "largest_shares": {"Ge89": 0.12, "Ge86": 0.05, "H244": 0.04, "Ge83": 0.03}}]}, "end": {"iao_charges": {"H243": -0.13, "H244": -0.14, "Ge90": 0.62, "Al237": 1.3, "Ge89": 0.61}}}, "ends_in_HSE06": {"start": [{"atom": "H243", "bonds_angstrom": {"Ge89": 1.522}}, {"atom": "H244", "bonds_angstrom": {"Ge90": 1.567}}, {"atom": "Ge90", "bonds_angstrom": {"H244": 1.567, "O101": 1.735, "Ge82": 2.408, "Ge81": 2.417}, "bond_angles_degrees": [91.9, 94.3, 107.5, 116.2, 117.2, 120.8]}, {"atom": "Al237", "bonds_angstrom": {"O101": 1.69, "O146": 1.76, "O223": 1.766, "O198": 1.84}, "bond_angles_degrees": [93.3, 98.9, 104.9, 108.9, 113.3, 130.4]}, {"atom": "Ge89", "bonds_angstrom": {"H243": 1.522, "O100": 1.733, "Ge83": 2.455, "Ge86": 2.593}, "bond_angles_degrees": [97.5, 100.1, 100.6, 108.9, 117.6, 133.3]}], "end": [{"atom": "H243", "bonds_angstrom": {"Ge90": 1.648, "Al237": 1.819}, "bond_angles_degrees": [103.9]}, {"atom": "H244", "bonds_angstrom": {"Ge89": 1.551}}, {"atom": "Ge90", "bonds_angstrom": {"H243": 1.648, "O101": 1.796, "Ge81": 2.476, "Ge82": 2.484}, "bond_angles_degrees": [84.5, 97.0, 107.1, 119.1, 121.5, 124.7]}, {"atom": "Al237", "bonds_angstrom": {"O146": 1.758, "H243": 1.819, "O198": 1.834, "O223": 1.849, "O101": 1.97}}, {"atom": "Ge89", "bonds_angstrom": {"H244": 1.551, "O100": 1.742, "Ge83": 2.435, "Ge86": 2.519}, "bond_angles_degrees": [87.3, 97.3, 105.8, 111.0, 117.7, 126.5]}]}, "near_atoms_in_HSE06_angstrom": {"start": {"H244": [-0.35, 0.16, -0.72], "Ge90": [0.68, 1.22, -0.19], "H243": [-0.83, -0.34, 1.23], "Ge89": [-1.59, -1.48, 0.58], "Ge82": [2.57, 0.17, -1.26], "O101": [0.54, 1.27, 1.53], "Ge83": [-0.44, -2.76, -1.17], "Ge74": [1.09, -1.34, -2.56], "Ge81": [-0.42, 3.0, -1.4], "O100": [-1.85, -2.52, 1.95], "Al237": [-0.41, 1.85, 2.8], "Ge73": [-1.95, 1.45, -2.54], "Ge86": [-3.18, -0.14, -0.96], "Ge65": [-0.42, 0.09, -3.94], "O223": [-2.14, 1.68, 3.1], "H102": [-2.48, 3.74, 1.04], "O146": [0.34, 1.66, 4.38], "O198": [-0.29, 3.68, 2.85], "O131": [4.07, 1.85, 1.59], "Al209": [3.51, 3.03, 2.7], "Al168": [-1.69, -3.21, 3.52], "Al199": [-3.69, 0.79, 3.6], "O236": [2.31, 3.28, 3.9], "O107": [-4.5, -3.16, 1.42], "Al175": [0.64, 3.51, 4.44], "Ge94": [-5.11, 0.82, 0.22], "Al161": [-2.44, 3.16, 4.2], "O234": [4.11, -3.56, 2.13], "Al241": [0.55, 0.97, 5.99], "Al133": [-1.14, 5.25, 2.69], "O207": [4.64, 2.44, 4.04], "O178": [-1.12, 3.6, 5.28], "Al160": [-4.95, -3.36, 3.09], "Al120": [-5.37, 1.73, 5.45]}, "top, those over 0.1 Å from the start": {"H244": [0.0, 0.0, 0.0], "Ge90": [0.99, 1.29, 0.11], "H243": [-0.65, 0.67, 1.69], "Ge89": [-1.73, -1.35, 0.4], "O101": [1.42, 2.03, 1.67], "Ge81": [-0.34, 2.84, -1.28], "O100": [-1.76, -1.94, 2.0], "Ge86": [-3.39, 0.19, -0.83], "O223": [-2.2, 1.79, 3.17], "O198": [-0.42, 3.73, 2.87], "O131": [4.22, 1.72, 1.43], "Al209": [3.05, 2.78, 2.45], "Al168": [-1.8, -3.02, 3.43], "Al199": [-3.69, 0.88, 3.65], "O236": [2.18, 3.37, 3.87], "O107": [-4.42, -3.28, 1.4], "Al175": [0.53, 3.56, 4.42], "Ge94": [-5.61, 1.06, 0.47], "O234": [4.31, -3.62, 2.24], "O207": [4.39, 2.5, 3.79], "Al160": [-5.17, -3.4, 3.02], "Al120": [-5.19, 1.68, 5.72]}, "end, those over 0.1 Å from the start": {"H244": [-0.58, -0.46, 0.2], "Ge90": [0.92, 1.51, 0.25], "H243": [-0.32, 0.99, 1.2], "Ge89": [-1.78, -1.43, 0.36], "Ge82": [2.36, 0.04, -1.14], "O101": [1.53, 2.26, 1.77], "Ge83": [-0.64, -2.92, -1.19], "Ge74": [0.87, -1.41, -2.5], "Ge81": [-0.43, 2.89, -1.3], "O100": [-1.82, -1.87, 2.04], "Al237": [-0.18, 1.99, 2.71], "Ge73": [-2.03, 1.36, -2.44], "Ge86": [-3.48, -0.01, -0.85], "Ge65": [-0.53, 0.05, -3.92], "O223": [-1.98, 1.74, 3.04], "O198": [-0.34, 3.81, 2.93], "O131": [4.29, 1.76, 1.46], "Al209": [3.18, 2.85, 2.51], "Al168": [-1.78, -2.97, 3.41], "Al199": [-3.56, 0.84, 3.57], "O236": [2.29, 3.42, 3.94], "O107": [-4.41, -3.28, 1.39], "Al175": [0.65, 3.61, 4.49], "Ge94": [-5.54, 1.01, 0.42], "Al161": [-2.27, 3.21, 4.14], "O234": [4.33, -3.6, 2.24], "Al133": [-1.14, 5.39, 2.67], "O207": [4.51, 2.54, 3.82], "O178": [-1.05, 3.63, 5.36], "Al160": [-5.12, -3.39, 3.02], "Al120": [-5.06, 1.71, 5.64]}}, "other_routes_in_r²SCAN": ["Its top lies 0.28 eV over the given one's, and in it Ge89–Ge90 also breaks, Ge90–H244 also forms, Ge94–O131 also forms and Ge90–H243 doesn't change as named."], "run_times": ["r²SCAN relaxation in our DFT code (242 atoms): 102 s on 16 vCPUs (AMD EPYC).", "r²SCAN single point with a search for lower states in our DFT code (242 atoms): 150 s on 16 vCPUs (AMD EPYC).", "sketches of the reaction's routes from a model of springs: 5 s on 2 vCPUs (AMD EPYC).", "searches for saddles and their ends with a learned potential, and not DFT (243 atoms): 40 s on one shared H100.", "r²SCAN single point in our DFT code, 5 runs (243 atoms): 50 to 510 s each on 16 vCPUs (AMD EPYC, Intel Xeon).", "r²SCAN relaxation of a reaction's end in our DFT code, 8 runs (243 atoms): 176 to 821 s each on 16 vCPUs (AMD EPYC, AMD EPYC 9755, Intel Xeon).", "search of the reaction's routes with the learned potential PET-MAD (243 atoms): 685 s on 16 vCPUs (AMD EPYC).", "r²SCAN relaxation of a reaction's end in our DFT code, 3 runs (241 to 243 atoms): 11 to 17 s each on one H100.", "r²SCAN elastic band in our DFT code, 2 runs (243 atoms): 58 to 189 s each on one H100.", "r²SCAN single point with a search for lower states in our DFT code, 4 runs (241 to 243 atoms): 13 to 14 s each on one H100.", "HSE06 relaxation in our DFT code (242 atoms): 231 s on 32 vCPUs (AMD EPYC).", "HSE06 single point with a search for lower states in our DFT code, 5 runs (241 to 243 atoms): 45 to 54 s each on one H100.", "HSE06 relaxation of a reaction's end in our DFT code, 3 runs (241 to 243 atoms): 19 to 22 s each on one H100.", "HSE06 elastic band in our DFT code (243 atoms): 147 s on one H100.", "HISS single point with a search for lower states in our DFT code, 4 runs (241 to 243 atoms): 60 to 98 s each on one H100.", "HISS single point with a search for lower states in our DFT code (242 atoms): 83 s on one H200.", "RPBE single point with a search for lower states in our DFT code, 4 runs (241 to 243 atoms): 12 to 16 s each on one H100.", "RPBE single point with a search for lower states in our DFT code (242 atoms): 232 s on 16 vCPUs (Intel Xeon).", "r²SCAN+rVV10 single point with a search for lower states in our DFT code, 4 runs (241 to 243 atoms): 14 to 20 s each on one H100.", "r²SCAN+rVV10 single point with a search for lower states in our DFT code (242 atoms): 265 s on 16 vCPUs (Intel Xeon).", "r²SCAN displacements of hydrogen in our DFT code, 3 runs (243 atoms): 609 to 1,034 s each on 16 vCPUs (Intel Xeon)."]}